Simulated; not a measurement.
{"formula": "C10H16Cu3N10Zn", "space_group": "P-1", "property": "band gap and magnetic moments under pressure", "method": {"name": "r²SCAN+rVV10, from cells of slightly less and more volume with the shape and atoms relaxed, at 0 K", "program": "dft", "known_error": "In our tests of r²SCAN on nine mostly stiff crystals without moments, the gap's dE/d ln V was on average 1.0 eV from the measured one and its dE/dP 7 meV per GPa, though a soft crystal's error per GPa can be many times that, and those tests say nothing of a magnet's slopes."}, "notes": ["The remaining notes are on the crystal's structure and ground state.", "Without a U, the gap in r²SCAN+rVV10 of a compound with moments on an open d shell can be several times too narrow.", "r²SCAN+rVV10 can choose the wrong magnetic order, or give one to a crystal that really has none."], "caution": "Some of these results are doubtful; see the notes after them.", "values": {"gap_slope_with_pressure_meV_per_GPa": -86.5, "gap_slope_with_log_volume_eV": 1.57, "least_direct_gap_slope_with_log_volume_eV": null, "log_moment_slope_with_log_volume": null, "hydrostatic_bulk_modulus_GPa": 18.1}, "structure": {"cell": {"a": 8.417, "b": 9.877, "c": 10.796, "alpha": 87.14, "beta": 84.4, "gamma": 67.2}, "sites": [["Cu", "1a", 0, 0, 0], ["Cu", "1b", 0, 0, 0.5], ["Cu", "2i", 0.3362, 0.3206, 0.1808], ["Cu", "2i", 0.4578, 0.8427, 0.6655], ["Zn", "2i", 0.2987, 0.4124, 0.7321], ["C", "2i", -0.003, 0.7186, 0.4605], ["C", "2i", 0.0875, 0.6938, 0.9802], ["C", "2i", 0.1002, 0.4214, 0.2423], ["C", "2i", 0.1851, 0.6985, 0.4416], ["C", "2i", 0.2171, 0.7081, 0.0612], ["C", "2i", 0.2213, 0.9397, 0.721], ["C", "2i", 0.3488, 0.3161, 0.0039], ["C", "2i", 0.3952, 0.0983, 0.2323], ["C", "2i", 0.442, 0.2279, 0.494], ["C", "2i", 0.4998, 0.3868, 0.2444], ["N", "2i", 0.048, 0.5181, 0.7321], ["N", "2i", 0.0704, 0.1706, 0.0087], ["N", "2i", 0.0932, 0.156, 0.4555], ["N", "2i", 0.0798, 0.9946, 0.7669], ["N", "2i", 0.1896, 0.842, 0.4013], ["N", "2i", 0.2365, 0.8477, 0.0275], ["N", "2i", 0.3469, 0.0061, 0.2116], ["N", "2i", 0.3388, 0.3232, 0.8967], ["N", "2i", 0.384, 0.286, 0.5888], ["N", "2i", 0.4189, 0.5471, 0.7309], ["H", "2i", -0.0179, 0.6191, 0.4975], ["H", "2i", 0.0619, 0.2531, 0.6277], ["H", "2i", 0.06, 0.596, 0.0053], ["H", "2i", 0.0717, 0.1874, 0.3652], ["H", "2i", 0.1396, 0.6852, 0.8831], ["H", "2i", 0.1444, 0.1591, 0.0808], ["H", "2i", 0.1457, 0.1742, 0.9299], ["H", "2i", 0.1681, 0.7126, 0.1592], ["H", "2i", 0.1528, 0.8696, 0.3132], ["H", "2i", 0.2236, 0.1201, 0.4587], ["H", "2i", 0.2465, 0.6678, 0.5292], ["H", "2i", 0.2566, 0.6122, 0.3744], ["H", "2i", 0.2927, 0.8801, 0.0941], ["H", "2i", 0.31, 0.8423, 0.4017], ["H", "2i", 0.3149, 0.8354, 0.9472], ["H", "2i", 0.3403, 0.6137, 0.0501]], "relaxed_in": "r²SCAN+rVV10", "starting_structure": "a measured one from the Crystallography Open Database"}, "ground_state": {"method": "r²SCAN+rVV10", "program": "dft", "energy_above_hull_meV_per_atom": 186, "band_gap_eV": 1.47, "magnetic_order": "ferromagnetic", "kind_of_order_is_decided_in_this_method": false}, "notes_on_the_results": {"notes": ["With 2% less and more volume (steps of 0.02 in ln V), and the shape and atoms relaxed, in the same magnetic order, the pressure changes by +0.39 and −0.33 GPa, which is a bulk modulus of 18.1 GPa. Each 1% of volume changes a by 0.08%, b by 0.70% and c by 0.09%, and the angles too.", "The r²SCAN+rVV10 gap changes by −32 meV when squeezed and by +31 meV when stretched, so dE/d ln V is 1.57 eV and dE/dP is −86.5 meV per GPa.", "The least direct gap changes by −17 meV when squeezed and by +9 meV when stretched. Those make no single slope. The squeezed side alone gives a dE/d ln V of 0.83 eV and the stretched side 0.43, and neither counts as a result.", "The moments are too weak for a slope, at 0.029 μB per atom. From the squeezed cell to the stretched one, the integral of the spin density's size is 0.029, 0.029 and 0.029 μB per atom.", "The remaining notes are on the crystal's structure and ground state.", "Its volume ends 6% smaller than in the measured structure from which it began.", "The magnetic order is undecided, since the lowest states are too close to rank with confidence."]}, "run_times": {"this_property": ["r²SCAN+rVV10 relaxation in a fixed cell, 9 runs (80 atoms, 60 k-points, spin-polarised): from 1.9 min (1 step) to 14 min (8 steps) on 16 vCPUs (Intel Xeon), summing to 66 min.", "r²SCAN+rVV10 single point with band energies, 3 runs (80 atoms, 60 k-points, spin-polarised): from 58 s (bands at 32 k-points) to 3.1 min (bands at 56 k-points) on 16 vCPUs, summing to 5.2 min.", "Together these used 19 vCPU-hours."]}}